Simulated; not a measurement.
{"formula": "V4FeRu3", "space_group": "Pmmm", "property": "relaxed structure and formation energy", "method": {"name": "r²SCAN", "program": "dft", "known_error": "On magnetic metals in our tests, it missed measured formation enthalpies by 0.08 eV per atom and volumes by 2% on average. Its competing phases and elements may have used any of our builds. Put on one zero, their energies agreed within 0.13 meV per atom in nine of ten, but about one magnetic run in fifty ended in another state."}, "notes": ["A learned potential took the relaxation's first steps, and DFT finished it. No distortion of lower symmetry was looked for, except any that an order of spins or orbitals brings, so the crystal may be unstable against one.", "The hull is built from a list of measured and predicted phases of these elements, in the same method. Most of those were relaxed by a learned potential and then loosely by DFT, which in a few left the potential's cell as it was.", "In our tests the cohesive energies of 22 transition metals missed by 0.4 eV per atom on average, and a compound carries its elements' errors in proportion.", "The states at the Fermi level are averaged over about 0.1 eV.", "A label such as V1 counts that element's sites, in the structure's order.", "The formation energy is relative to bcc V, ferromagnetic bcc Fe and hcp Ru.", "Our list of phases has no other structure of this formula, so none was compared.", "r²SCAN puts the magnetic metals Cr, Fe and Co too low in energy beside many of their compounds, so one that has been made can seem unstable, most of all where that element is among its competing phases. In our tests, the formation energies of CoSb, Co₂P, Zr₂Co, HfCo₂, FeGe, FeSi and Cr₃Si lay about 0.1 to 0.2 eV per atom above measured ones, but those of Pt's alloys with Cr or Fe (CrPt₃, FePt, FePt₃ and Fe₃Pt) lay about as far below.", "r²SCAN can give a metal moments that are too large, or that the real one lacks, and can choose the wrong order."], "values": {"formation_energy_eV_per_atom": -0.253, "energy_above_hull_meV_per_atom": 57, "cohesive_energy_eV_per_atom": 5.53, "band_gap_eV": 0.0, "states_at_fermi_level_per_eV_per_atom": 0.98, "unenhanced_sommerfeld_coefficient_mJ_per_K2_per_mol_of_atoms": 2.31, "density_g_per_cm3": 8.88, "volume_Å3_per_atom": 13.16, "magnetic_order": "ferrimagnetic", "kind_of_order_is_decided_in_this_method": true, "net_moment_μB_per_formula_unit": 0.51, "dimensions_of_bonding": 3, "is_polar": false, "nearest_neighbours_Å": {"V–Fe": 2.52, "V–Ru": 2.56}, "neighbours": {"V1": "4 Ru at 2.56 Å, 4 Fe at 2.58 Å and 6 V (4 at 2.93 and 2 at 2.97 Å)", "V2": "8 Ru at 2.58 Å and 6 V (2 at 2.97 and 4 at 3.03 Å)", "V3": "2 Fe at 2.52 Å, 6 Ru (4 at 2.58 and 2 at 2.63 Å) and 6 V (2 at 2.93, 2 at 2.97 and 2 at 3.03 Å)", "Fe": "8 V (4 at 2.52 and 4 at 2.58 Å), 4 Ru at 2.97 Å and 2 Fe at 2.97 Å", "Ru1": "8 V (4 at 2.58 and 4 at 2.63 Å) and 6 Ru (2 at 2.97 and 4 at 2.98 Å)", "Ru2": "8 V (2 at 2.56 and 6 at 2.58 Å), 2 Fe at 2.97 Å and 4 Ru (2 at 2.97 and 2 at 2.98 Å)"}, "lowest_mixture_of_other_formulas": [{"formula": "V5Ru3", "space_group": "Cmmm", "share_of_atoms": 0.692, "formation_energy_eV_per_atom": -0.367, "structure_is_from": "Alexandria"}, {"formula": "VFeRu2", "space_group": "Fm-3m", "share_of_atoms": 0.231, "formation_energy_eV_per_atom": -0.219, "structure_is_from": "the Materials Project"}, {"formula": "VFe7", "space_group": "I4/mmm", "share_of_atoms": 0.077, "formation_energy_eV_per_atom": -0.08, "structure_is_from": "our own calculations"}], "energy_above_that_mixture_meV_per_atom": 57}, "structure": {"cell": {"a": 2.972, "b": 4.218, "c": 8.399}, "sites": [["V", "1a", 0, 0, 0], ["V", "1c", 0, 0, 0.5], ["V", "2r", 0, 0.5, 0.2416], ["Fe", "1f", 0.5, 0.5, 0], ["Ru", "1h", 0.5, 0.5, 0.5], ["Ru", "2s", 0.5, 0, 0.2487]], "relaxed_in": "r²SCAN", "before_relaxation": {"source": "a calculated one from the Alexandria database", "space_group": "Pmmm", "cell": {"a": 2.981, "b": 4.234, "c": 8.428}, "sites": [["V", "1a", 0, 0, 0], ["V", "1c", 0, 0, 0.5], ["V", "2r", 0, 0.5, 0.2378], ["Fe", "1f", 0.5, 0.5, 0], ["Ru", "1h", 0.5, 0.5, 0.5], ["Ru", "2s", 0.5, 0, 0.2499]]}}, "run_times": {"relaxation_and_ground_state": ["The learned potential PET-OMat, first guess at the structure, which DFT may not use (8 atoms): 12 s on 4 vCPUs (AMD EPYC).", "r²SCAN single point (8 atoms, 80 k-points, spin-polarised): 1.9 min on 4 vCPUs (AMD EPYC).", "r²SCAN single point, 8 runs (16 atoms, spin-polarised, light settings): from 28 s (210 k-points) to 1.9 min (240 k-points) on 16 vCPUs (AMD EPYC), summing to 7.9 min.", "r²SCAN relaxation, 3 runs (spin-polarised, 7 steps): from 15 s (8 atoms, 378 k-points) to 69 s (16 atoms, 189 k-points) on 16 vCPUs (AMD EPYC), summing to 2.1 min.", "r²SCAN single point, 12 runs (8 atoms, light settings): from 14 s (420 k-points) to 44 s (420 k-points, spin-polarised) on 4 vCPUs (AMD EPYC), summing to 4.9 min.", "r²SCAN single point, 14 runs (spin-polarised): from 13 s (8 atoms, 840 k-points) to 61 s (16 atoms, 224 k-points, light settings) on 16 vCPUs, summing to 7.8 min.", "r²SCAN single point with band energies (8 atoms, 1,008 k-points, bands at 366 k-points, spin-polarised): 25 s on 16 vCPUs (AMD EPYC).", "Together these used 5.3 vCPU-hours."]}}